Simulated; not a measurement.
{"formula": "YbFe4Ge2", "space_group": "P4_2/mnm", "property": "magnetic moments under pressure", "method": {"name": "r²SCAN, from cells of slightly less and more volume with the shape and atoms relaxed, at 0 K", "program": "dft", "known_error": "In our tests of r²SCAN on three strongly magnetic metals, the net moment's fall with pressure was within 12% of the measured one in two of them, but three times too small in YFe₂, and in 29 crystals whose d ln m/d ln V was 1 or more, another meta-GGA found no magnetic order in half, and typically differed by a factor of two in the rest."}, "notes": ["The values leave out spin–orbit coupling.", "The remaining notes are on the crystal's structure and ground state.", "A real form can lie above another if it is made at high pressure or temperature. DFT can also misrank two forms, as r²SCAN puts rutile above anatase, and hcp Co above bcc.", "r²SCAN binds trivalent Yb too weakly, by about 0.6 eV for each Yb atom beyond its usual error, and divalent YbCl₂ by 0.4, in our tests against measurement. It also puts Yb's filled 4f levels too high, which narrows the gap of a compound of divalent Yb or closes it. r²SCAN puts the magnetic metals Cr, Fe and Co too low in energy beside many of their compounds, so one that has been made can seem unstable, most of all where that element is among its competing phases.", "r²SCAN can give a metal moments that are too large, or that the real one lacks, and can choose the wrong order."], "caution": "The crystal's structure or ground state is in some doubt; see the notes after the results.", "structure": {"cell": {"a": 7.865, "c": 3.43}, "sites": [["Yb", "2a", 0, 0, 0], ["Fe", "8i", 0.1533, 0.5719, 0], ["Ge", "4f", 0.2841, 0.2841, 0]], "relaxed_in": "r²SCAN", "starting_structure": "a measured one from the Crystallography Open Database"}, "values": {"log_moment_slope_with_log_volume": 0.52, "hydrostatic_bulk_modulus_GPa": 113}, "ground_state": {"method": "r²SCAN", "program": "dft", "energy_above_hull_meV_per_atom": 75, "magnetic_order": "ferromagnetic"}, "notes_on_the_results": {"notes": ["With 2% less and more volume (steps of 0.02 in ln V), and the shape and atoms relaxed, in the same magnetic order, the pressure changes by +2.38 and −2.15 GPa, which is a bulk modulus of 113 GPa. Each 1% of volume changes a by 0.34% and c by 0.32%.", "The integral of the spin density's size, which is 1.73 μB per atom, changes by −1.05% when squeezed and by +1.04% when stretched, so d ln m/d ln V is 0.52. The net moment changes by −0.097 and +0.102 μB per formula unit.", "The remaining notes are on the crystal's structure and ground state.", "The crystal's relaxation moved far from the starting structure.", "Its cell's c ends 12% shorter than in the measured structure from which it began, which is beyond the usual error.", "Another structure of this formula, one built by analogy with a form of ErFe₄Ge₂, in space group Pnnm, lies 24 meV per atom below the crystal.", "Spin–orbit coupling takes the ground state's density of states at the Fermi level from 0.70 to 1.07 per eV per atom. So large a change may come from a sharp peak, and is then unreliable."]}, "run_times": {"this_property": ["r²SCAN relaxation in a fixed cell, 7 runs (14 atoms, 448 k-points, spin-polarised): from 2.5 min to 3.4 min (both of those: 2 steps) on 16 vCPUs (AMD EPYC), summing to 22 min."]}}